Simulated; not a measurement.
{"series": "Loss of X from CrO2X2 as a radical, in the gas", "what_changes": "the ligand X", "about": "These values are gathered from the members' own records, and the series may have further members that aren't given here. A pair of members is compared in the methods that have both. The methods disagree on it if two put it in opposite orders, each by more than any stated margin, and it's otherwise too close to tell if one is within that margin. Signs are counted likewise. A percentage is null where the mean size is within the margin. Agreement between methods doesn't show that they're right.", "quantities": [{"quantity": "the reaction's enthalpy at 298 K, in kJ/mol", "methods_and_checks": ["Single points, in Gaussian bases, on PBE0-D3(BJ) structures, with shared vibrational and spin–orbit terms. CCSD(T) is in a triple-zeta basis, with MP2's correction to quadruple zeta. A member may never have been made. The check that follows covers only the members that are marked as within it. On 30 measured transition metals' bond enthalpies (nearly all to F, Cl or methyl, and none of them to Zr or Hf), ωB97M-V is off by a mean of 18 kJ/mol (4.8%), and passes the marks that were set beforehand."], "members": [{"member": "CrO2H2 (X = H)", "note": "CCSD(T) is unsure for CrO2H2, whose T1 diagnostic is 0.043. The DFT code warned of CrO2H2 in CCSD(T) (failed full ci check), so that method's value is less sure. CCSD(T) is unsure for CrO2H, whose T1 diagnostic is 0.050. The DFT code warned of CrO2H in CCSD(T) (failed full ci check), so that method's value is less sure.", "ωB97M-V": 208.3, "PBE0-D3(BJ)": 199.1, "r²SCAN-D4": 231.6, "ωB97M(2)": 254.4, "CCSD(T)": 233.1}, {"member": "CrO2Me2 (X = Me)", "note": "It's within the check. CCSD(T) is unsure for CrO2Me, whose T1 diagnostic is 0.048. The DFT code warned of CrO2Me in CCSD(T) (failed full ci check), so that method's value is less sure.", "ωB97M-V": 219.7, "PBE0-D3(BJ)": 219.3, "r²SCAN-D4": 239.0, "ωB97M(2)": 270.4, "CCSD(T)": 244.5}, {"member": "CrO2Et2 (X = Et)", "note": "It's within the check. ωB97M-V's reaction energy is 26 kJ/mol below CCSD(T)'s 213 (both electronic), so the main value is unsure. CCSD(T) is unsure for CrO2Et, whose T1 diagnostic is 0.040.", "ωB97M-V": 172.9, "PBE0-D3(BJ)": 172.4, "r²SCAN-D4": 192.1, "ωB97M(2)": 226.1, "CCSD(T)": 198.7}, {"member": "CrO2F2 (X = F)", "note": "It's within the check. The DFT code warned of CrO2F2 in CCSD(T) (failed full ci check), so that method's value is less sure. CCSD(T) is unsure for CrO2F, whose T1 diagnostic is 0.046.", "ωB97M-V": 395.7, "PBE0-D3(BJ)": 402.8, "r²SCAN-D4": 464.1, "ωB97M(2)": 463.8, "CCSD(T)": 415.7}, {"member": "CrO2Cl2 (X = Cl)", "note": "It's within the check. The DFT code warned of CrO2Cl2 in CCSD(T) (failed full ci check), so that method's value is less sure. CCSD(T) is unsure for CrO2Cl, whose T1 diagnostic is 0.045.", "ωB97M-V": 266.9, "PBE0-D3(BJ)": 284.1, "r²SCAN-D4": 332.7, "ωB97M(2)": 347.8, "CCSD(T)": 291.3}, {"member": "CrO2Br2 (X = Br)", "note": "It's within the check. ωB97M-V's reaction energy is 39 kJ/mol below CCSD(T)'s 259 (both electronic), so the main value is unsure. The DFT code warned of CrO2Br2 in CCSD(T) (failed full ci check), so that method's value is less sure. CCSD(T) is unsure for CrO2Br, whose T1 diagnostic is 0.040.", "ωB97M-V": 200.3, "PBE0-D3(BJ)": 228.0, "r²SCAN-D4": 275.9, "ωB97M(2)": 300.2, "CCSD(T)": 239.6}, {"member": "CrO2I2 (X = I)", "note": "It's within the check. ωB97M-V's reaction energy is 45 kJ/mol below CCSD(T)'s 215 (both electronic), so the main value is unsure. CCSD(T) is unsure for CrO2I, whose T1 diagnostic is 0.041. Its own record has more doubts.", "ωB97M-V": 138.1, "PBE0-D3(BJ)": 169.2, "r²SCAN-D4": 210.2, "ωB97M(2)": 247.6, "CCSD(T)": 183.0}, {"member": "CrO2(NH2)2 (X = NH2, amido)", "note": "ωB97M-V's reaction energy is 27 kJ/mol below CCSD(T)'s 282 (both electronic), so the main value is unsure. CCSD(T) is unsure for CrO2(NH2), whose T1 diagnostic is 0.044.", "ωB97M-V": 242.7, "PBE0-D3(BJ)": 251.3, "r²SCAN-D4": 284.3, "ωB97M(2)": 306.8, "CCSD(T)": 269.3}, {"member": "CrO2(NMe2)2 (X = NMe2, dimethylamido)", "note": "ωB97M-V's reaction energy is 43 kJ/mol below CCSD(T)'s 261 (both electronic), so the main value is unsure. Its own record has more doubts.", "ωB97M-V": 205.7, "PBE0-D3(BJ)": 216.8, "r²SCAN-D4": 249.5, "ωB97M(2)": 287.2, "CCSD(T)": 249.0}, {"member": "CrO2(NEtMe)2 (X = NEtMe, ethylmethylamido)", "note": "ωB97M-V's reaction energy is 46 kJ/mol below CCSD(T)'s 264 (both electronic), so the main value is unsure. Its own record has more doubts.", "ωB97M-V": 205.3, "PBE0-D3(BJ)": 215.7, "r²SCAN-D4": 246.9, "ωB97M(2)": 286.7, "CCSD(T)": 250.8}, {"member": "CrO2(NEt2)2 (X = NEt2, diethylamido)", "note": "ωB97M-V's reaction energy is 47 kJ/mol below CCSD(T)'s 268 (both electronic), so the main value is unsure. Its own record has more doubts.", "ωB97M-V": 208.0, "PBE0-D3(BJ)": 216.4, "r²SCAN-D4": 247.2, "ωB97M(2)": 289.4, "CCSD(T)": 254.6}, {"member": "CrO2(OH)2 (X = OH, hydroxo)", "note": "ωB97M-V's reaction energy is 28 kJ/mol below CCSD(T)'s 353 (both electronic), so the main value is unsure. CCSD(T) is unsure for CrO2(OH), whose T1 diagnostic is 0.044.", "ωB97M-V": 312.0, "PBE0-D3(BJ)": 321.5, "r²SCAN-D4": 370.5, "ωB97M(2)": 380.6, "CCSD(T)": 340.4}, {"member": "CrO2(OEt)2 (X = OEt, ethoxo)", "note": "ωB97M-V's reaction energy is 44 kJ/mol below CCSD(T)'s 332 (both electronic), so the main value is unsure.", "ωB97M-V": 270.7, "PBE0-D3(BJ)": 277.8, "r²SCAN-D4": 324.6, "ωB97M(2)": 349.8, "CCSD(T)": 315.2}, {"member": "CrO2(OiPr)2 (X = OiPr, isopropoxo)", "note": "ωB97M-V's reaction energy is 43 kJ/mol below CCSD(T)'s 337 (both electronic), so the main value is unsure.", "ωB97M-V": 281.8, "PBE0-D3(BJ)": 289.1, "r²SCAN-D4": 335.5, "ωB97M(2)": 360.4, "CCSD(T)": 324.4}, {"member": "CrO2(OtBu)2 (X = OtBu, tert-butoxo)", "note": "ωB97M-V's reaction energy is 45 kJ/mol below CCSD(T)'s 339 (both electronic), so the main value is unsure.", "ωB97M-V": 282.1, "PBE0-D3(BJ)": 289.0, "r²SCAN-D4": 336.0, "ωB97M(2)": 361.8, "CCSD(T)": 327.3}], "agreement": {"margin": 4.0, "all methods": {"on_each_member's_sign": {"agree": 15, "disagree": 0}, "on_each_pair's_order": {"agree": 86, "disagree": 10, "too_close_to_tell": 9}}, "PBE0-D3(BJ) against ωB97M-V": {"on_each_member's_sign": {"agree": 15, "disagree": 0}, "on_each_pair's_order": {"agree": 88, "disagree": 5, "too_close_to_tell": 12}, "mean_difference": 9.49, "mean_absolute_difference_as_percent_of_the_mean_size": 4.5, "mean_absolute_difference_in_changes_between_members_as_percent_of_their_mean_size": 15.5}, "r²SCAN-D4 against ωB97M-V": {"on_each_member's_sign": {"agree": 15, "disagree": 0}, "on_each_pair's_order": {"agree": 86, "disagree": 9, "too_close_to_tell": 10}, "mean_difference": 48.7, "mean_absolute_difference_as_percent_of_the_mean_size": 20.2, "mean_absolute_difference_in_changes_between_members_as_percent_of_their_mean_size": 30.5}, "ωB97M(2) against ωB97M-V": {"on_each_member's_sign": {"agree": 15, "disagree": 0}, "on_each_pair's_order": {"agree": 88, "disagree": 9, "too_close_to_tell": 8}, "mean_difference": 74.9, "mean_absolute_difference_as_percent_of_the_mean_size": 31.1, "mean_absolute_difference_in_changes_between_members_as_percent_of_their_mean_size": 27.4}, "CCSD(T) against ωB97M-V": {"on_each_member's_sign": {"agree": 15, "disagree": 0}, "on_each_pair's_order": {"agree": 93, "disagree": 4, "too_close_to_tell": 8}, "mean_difference": 35.1, "mean_absolute_difference_as_percent_of_the_mean_size": 14.6, "mean_absolute_difference_in_changes_between_members_as_percent_of_their_mean_size": 16.2}}}, {"quantity": "the length of the bond that breaks, in Å", "methods_and_checks": ["Relaxed in PBE0-D3(BJ), in the DFT code. On 33 measured gas-phase bond lengths, PBE0-D3(BJ) is off by a mean of 0.009 Å (0.5%), and passes the marks that were set beforehand."], "members": [{"member": "CrO2H2 (X = H)", "PBE0-D3(BJ)": 1.57}, {"member": "CrO2Me2 (X = Me)", "PBE0-D3(BJ)": 1.959}, {"member": "CrO2Et2 (X = Et)", "PBE0-D3(BJ)": 1.961}, {"member": "CrO2F2 (X = F)", "PBE0-D3(BJ)": 1.698}, {"member": "CrO2Cl2 (X = Cl)", "PBE0-D3(BJ)": 2.103}, {"member": "CrO2Br2 (X = Br)", "PBE0-D3(BJ)": 2.249}, {"member": "CrO2I2 (X = I)", "PBE0-D3(BJ)": 2.46}, {"member": "CrO2(NH2)2 (X = NH2, amido)", "PBE0-D3(BJ)": 1.799}, {"member": "CrO2(NMe2)2 (X = NMe2, dimethylamido)", "PBE0-D3(BJ)": 1.799}, {"member": "CrO2(NEtMe)2 (X = NEtMe, ethylmethylamido)", "PBE0-D3(BJ)": 1.801}, {"member": "CrO2(NEt2)2 (X = NEt2, diethylamido)", "PBE0-D3(BJ)": 1.798}, {"member": "CrO2(OH)2 (X = OH, hydroxo)", "PBE0-D3(BJ)": 1.742}, {"member": "CrO2(OEt)2 (X = OEt, ethoxo)", "PBE0-D3(BJ)": 1.728}, {"member": "CrO2(OiPr)2 (X = OiPr, isopropoxo)", "PBE0-D3(BJ)": 1.726}, {"member": "CrO2(OtBu)2 (X = OtBu, tert-butoxo)", "PBE0-D3(BJ)": 1.725}]}]}